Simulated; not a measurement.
{"material": "P6₃/mcm Ta₅N₆(0001) on Fd-3m YRh₂(111)", "family": "joints between two conductors", "design": {"substrate": "YRh2", "film": "Ta5N6", "fit": 1}, "method": "One abrupt interface between two stoichiometric slabs in vacuum, at 0 K, with the film strained to the substrate. Indices are on the axes of each space group's standard setting. Each crystal was relaxed beforehand in r²SCAN+rVV10 in VASP. The learned potential PET-MAD ranked its faces and endings, and with D3 chose the arrangement, and but for magnetic metals and some other magnets set the film's thinning and inner displacements and each slab's far face, which DFT holds as they are. r²SCAN+rVV10 in our DFT code (PAW, 480 eV, dipole correction) relaxed up to 6 Å on each side of the interface, and the same atoms of each slab alone, for up to three pairs of endings. The values are those of the pair with the highest work of separation less the cost of its two cuts, which is the potential's less what the bare slabs gain in DFT.", "check_against_measurements": {"summary": "The works were compared with published values for 30 pairs. The 6 pairs of solid elements, whose values rest on estimated surface energies, were 0.27 J/m² off (root mean square), but the 24 of a metal on a carbide, nitride or boride, mostly measured as liquid drops and then raised by 28% (the median by which the solid metals' calculated surface energies exceed their liquids' measured surface tensions), were 1.3 J/m² too high on average, and their differences hardly beat predicting none (1.15 against 1.26 J/m²). The work functions of 41 faces, nearly all of elements, were 0.31 eV off, and 0.11 eV too low on average. Works between other compounds, and the distance, are unchecked. About a fifth of the library was added after this comparison: most of its magnets, ordered alloys and semimetals, every crystal of over 24 atoms, and those with Pr, Nd or a noble gas.", "properties": {"work of separation": {"bar": "missed, with an error in a change of 1.18 J/m², against a bar of 0.45 and 1.44 for predicting no change", "least_change_taken_as_resolved": "1.45 J/m²"}, "contact potential": {"bar": "missed, with an error in a change of 0.41 eV, against a bar of 0.30 and 0.82 for predicting no change", "least_change_taken_as_resolved": "0.45 eV"}}}, "warnings": ["Nothing tests how far the two crystals would react in time, or whether this interface could be grown. Other faces, endings or oxygen contents can give very different values."], "substrate": {"formula": "YRh2", "space_group": "Fd-3m", "lattice_lengths_A": [7.482, 7.482, 7.482], "face": "(111)", "cells_in_the_ending": 1, "outer_planes_before_relaxing": "Rh, Y at 0.5 Å, Rh₃ at 2.2 Å", "on_the_relaxed_bare_face": "each element's outermost atom lies at a depth of 0.0 Å for Rh and 0.4 Å for Y", "bare_work_function_eV": 3.38}, "film": {"formula": "Ta5N6", "space_group": "P6_3/mcm", "lattice_lengths_A": [5.175, 5.175, 10.404], "face": "(0001)", "cells_in_the_ending": 1, "outer_planes_before_relaxing": "Ta, N₃ at 1.3 Å, Ta₃ at 2.6 Å (the cut goes through a plane of Ta₂, and leaves it partly filled, with Ta)", "on_the_relaxed_bare_face": "each element's outermost atom lies at a depth of 0.0 Å for Ta and 0.9 Å for N", "note": "The lattice lengths are the unstrained crystal's, and the bare levels the strained film's.", "bare_work_function_eV": 3.94}, "fit": "1 cell of Ta₅N₆(0001) on 1 of YRh₂(111), with [1-210] along [10-1], in 24.2 Å² and 51 atoms; the film is strained by +2.2% and +2.2% in the plane and −1.7% along its normal", "values": {"work_of_separation_J_per_m2": 4.67, "shortest_distance_across_A": 2.26, "contact_potential_eV": 0.56}, "standard_errors": {}, "definitions": {"work_of_separation_J_per_m2": "The energy to part the interface into two relaxed slabs, with the film still strained.", "shortest_distance_across_A": "The shortest distance between an atom of the substrate and one of the film.", "contact_potential_eV": "The film's work function less the substrate's, on the bare faces that join."}, "search": ["the learned potential PET-MAD, with D3's dispersion, relaxed 48 placings of 3 pairs of endings, and has a work of separation of 4.89 J/m² for this one", "YRh₂ ends, before relaxing and in one cell of its face, in Rh, Y at 0.5 Å, Rh₃ at 2.2 Å", "Ta₅N₆ ends, before relaxing and in one cell of its face, in Ta, N₃ at 1.3 Å, Ta₃ at 2.6 Å (the cut goes through a plane of Ta₂, and leaves it partly filled, with Ta)"], "other_endings": ["in the same DFT with YRh₂ ending in Y, Rh₃ at 1.6 Å, which ranks 0.32 J/m² behind: contact potential +1.50 eV and work of separation 4.35 J/m², with a bare work function of 2.44 eV for YRh₂ and N–Y nearest across (its joined cell's furthest atom, of Ta, moved 0.15 Å)", "in the same DFT with YRh₂ ending in Y, Rh at 0.5 Å, Y at 1.1 Å, Rh₃ at 2.7 Å, which ranks 1.06 J/m² behind: contact potential +0.29 eV and work of separation 3.68 J/m², with a bare work function of 3.65 eV for YRh₂ and Ta–Rh nearest across (its joined cell's furthest atom, of Y, moved 0.78 Å)"], "bonding": "shortest distance across 2.26 Å (N–Rh, the film's atom first); contacts within 1.17 times their covalent radii and 0.7 Å of both atoms' shortest: N–Rh 12.4 per nm² at 2.26–2.29 Å, N–Y 12.4 per nm² at 2.45 Å, Ta–Rh 12.4 per nm² at 2.70–2.72 Å, Ta–Y 12.4 per nm² at 3.09–3.10 Å", "structure": {"cell_A": [[5.29, 0.0, 0.0], [-2.645, 4.582, 0.0], [0.0, 0.0, 40.32]], "symbols": "Y Rh Rh Rh Y Rh Y Rh Rh Rh Y Rh Y Rh Rh Rh Y Rh Ta N N N Ta Ta Ta N N N Ta Ta N N N Ta Ta Ta N N N Ta Ta N N N Ta Ta Ta N N N Ta", "substrate_atoms": 18, "positions_from_the_learned_potential_A": [[0.02, 3.05, 6.55], [4.0, 0.75, 7.95], [1.31, 0.74, 7.94], [2.65, 3.08, 7.94], [0.0, 3.06, 9.68], [2.65, 1.53, 10.02], [5.29, 0.0, 10.63], [1.32, 2.29, 12.25], [-1.32, 2.29, 12.25], [2.65, 0.0, 12.25], [0.0, 0.0, 13.85], [0.0, 3.06, 14.42], [2.65, 1.53, 14.98], [-1.32, 3.84, 16.6], [1.34, 3.8, 16.59], [-0.02, 1.51, 16.59], [2.65, 1.52, 18.28], [5.28, 0.0, 18.76], [0.0, 3.05, 33.77], [0.86, 1.58, 32.9], [0.84, 4.53, 32.9], [-1.7, 3.04, 32.9], [1.85, 3.06, 31.57], [4.38, 1.44, 31.57], [1.71, 0.06, 31.57], [-1.72, 3.03, 30.27], [0.88, 1.57, 30.27], [0.85, 4.55, 30.27], [2.65, 1.52, 29.06], [0.0, 3.05, 29.02], [4.38, 1.57, 27.78], [1.74, 3.01, 27.78], [-0.83, 4.58, 27.78], [0.86, 1.47, 26.46], [3.5, 3.1, 26.46], [3.58, 0.0, 26.46], [1.74, 3.01, 25.13], [-0.83, 4.58, 25.13], [-0.9, 1.57, 25.14], [-0.0, 3.05, 23.89], [2.65, 1.52, 23.87], [0.9, 1.57, 22.65], [0.84, 4.57, 22.65], [-1.73, 3.03, 22.65], [1.81, 3.09, 21.33], [4.42, 1.47, 21.34], [1.71, 0.02, 21.33], [-1.68, 2.97, 20.01], [0.91, 1.63, 20.01], [0.77, 4.54, 20.01], [0.0, 3.05, 18.78]], "relaxed_positions_A": [[0.02, 3.05, 6.55], [4.0, 0.75, 7.95], [1.31, 0.74, 7.94], [2.65, 3.08, 7.94], [0.0, 3.06, 9.68], [2.65, 1.53, 10.02], [5.29, 0.0, 10.63], [1.32, 2.29, 12.25], [-1.32, 2.29, 12.25], [2.65, 0.0, 12.25], [-0.01, 0.01, 13.84], [-0.01, 3.06, 14.4], [2.64, 1.53, 14.99], [-1.34, 3.8, 16.58], [1.3, 3.84, 16.58], [0.01, 1.53, 16.59], [2.65, 1.52, 18.31], [5.29, -0.02, 18.77], [0.01, 3.06, 33.77], [0.87, 1.59, 32.9], [0.85, 4.54, 32.9], [-1.69, 3.05, 32.91], [1.85, 3.07, 31.58], [4.39, 1.45, 31.58], [1.72, 0.06, 31.58], [-1.71, 3.04, 30.27], [0.88, 1.58, 30.27], [0.85, 4.56, 30.27], [2.65, 1.53, 29.06], [0.01, 3.06, 29.02], [4.39, 1.58, 27.78], [1.74, 3.02, 27.79], [-0.83, 4.59, 27.78], [0.86, 1.48, 26.46], [3.5, 3.1, 26.46], [3.59, 0.01, 26.46], [1.74, 3.02, 25.14], [-0.83, 4.59, 25.14], [-0.9, 1.58, 25.14], [0.01, 3.06, 23.87], [2.65, 1.53, 23.89], [0.9, 1.56, 22.68], [0.85, 4.58, 22.68], [-1.74, 3.03, 22.68], [1.81, 3.1, 21.37], [4.43, 1.47, 21.37], [1.71, 0.02, 21.37], [-1.68, 2.96, 20.05], [0.93, 1.64, 20.05], [0.77, 4.56, 20.05], [0.01, 3.05, 18.82]], "largest_force_eV_per_A": 0.017}, "run_times": ["structure search with the learned potential PET-MAD and D3 (51 atoms): 172 s on 16 vCPUs (AMD EPYC).", "r²SCAN+rVV10 relaxation of a slab in our DFT code, 3 runs (18 to 51 atoms): 80 to 721 s each on 16 vCPUs (AMD EPYC, Intel Xeon).", "r²SCAN+rVV10 single point of a slab in our DFT code, 3 runs (18 to 51 atoms): 46 to 815 s each on 16 vCPUs (AMD EPYC, Intel Xeon).", "r²SCAN+rVV10 relaxation of a slab in our DFT code, 4 runs (18 to 51 atoms): 75 to 169 s each on 16 vCPUs (Intel Xeon).", "r²SCAN+rVV10 single point of a slab in our DFT code, 4 runs (18 to 51 atoms): 32 to 285 s each on 16 vCPUs (Intel Xeon)."]}